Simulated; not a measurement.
{"formula": "La4RhPt", "space_group": "P2_1/m", "property": "orbital make-up of the electronic states", "method": {"name": "r²SCAN, with Löwdin's projections of the states", "program": "our DFT code", "known_error": "In our tests on 61 crystals, our DFT code and VASP agreed within 0.05 eV on a centre and 1 point on a share nine times in ten, but another choice of orbitals often changes a share by 10 to 60% of itself, and typically moves a centre by 0.1 eV, or by 0.3 for an early metal's d and 0.7 for a metal's p."}, "notes": ["Our DFT code projects the states on free atoms' orbitals, made orthogonal by Löwdin's method, and our own script averages over energy, so counts and shares are approximate.", "A shell's centre is the mean energy of the middle 80% of its filled states, over all its element's atoms, and its marks are the means around their 10% and 90% points. Its count includes its share of the bonds, so a formally empty shell has one too.", "Energies are from the Fermi level, and states are counted down to −12 eV, or −17 for La 5d. A shell may have gaps between its marks, so its centre is a mean and needn't be a level. Weight in a distant band can pull a mark far out, and the centre too.", "Densities of states are of both spins, and are converged to about 5%, except beside narrow peaks and in dips. Those at the Fermi level are averaged over about 0.1 eV, so beside a steep edge they take in its tail.", "The rest of the states lies in shells that aren't named, such as most elements' outer s, or in no orbital, as between the atoms. Most metals' empty p shells aren't projected on, so their neighbours' counts and shares take in part of that weight.", "The d shell of La is wide enough to take in part of the neighbours' states, so its weight in the filled states and at the Fermi level can be too high.", "The f shell of La is empty in the free atom, so its count is mixed in from other states, and its weight in the filled states and at the Fermi level depends much on the projection.", "These states are calculated without spin–orbit coupling, which would split Pt 5d."], "values": {"filled_shells": {"La 5d": {"electrons_per_atom": 2.2, "centre_eV": -1.74, "lower_mark_eV": -3.8, "upper_mark_eV": -0.2}, "La 4f": {"electrons_per_atom": 0.2, "centre_eV": -1.91, "lower_mark_eV": -3.7, "upper_mark_eV": -0.2}, "Rh 4d": {"electrons_per_atom": 8.3, "centre_eV": -2.6, "lower_mark_eV": -3.0, "upper_mark_eV": -2.2}, "Pt 5d": {"electrons_per_atom": 8.8, "centre_eV": -3.62, "lower_mark_eV": -3.9, "upper_mark_eV": -3.0}}, "states_at_the_fermi_level_per_eV_per_atom": 1.0, "mean_states_per_eV_per_atom_in_ranges_from_the_fermi_level": {"−1.5 to 0 eV": 0.76, "−0.3 to 0 eV": 0.94, "0 to 0.3 eV": 1.1, "0 to 1.5 eV": 1.25}, "shares_at_the_fermi_level_percent": {"La 5d": 72, "La 4f": 7, "Rh 4d": 4, "Pt 5d": 2, "the rest": 15}, "states_at_the_fermi_level_per_eV_per_atom_of_its_element": {"La 5d": 1.08, "La 4f": 0.11, "Rh 4d": 0.25, "Pt 5d": 0.14}}, "structure": {"cell": {"a": 6.614, "b": 7.094, "c": 7.98, "beta": 107.55}, "sites": [["La", "2e", 0.0558, 0.25, 0.395], ["La", "2e", 0.0607, 0.25, 0.8846], ["La", "4f", 0.4946, 0.0015, 0.2524], ["Rh", "2e", 0.7565, 0.25, 0.5657], ["Pt", "2e", 0.7283, 0.25, 0.0568]], "relaxed_in": "r²SCAN", "starting_structure": "a calculated one from the Alexandria database"}, "ground_state": {"method": "r²SCAN", "program": "our DFT code", "energy_above_hull_meV_per_atom": 38, "magnetic_order": "none"}, "notes_on_the_results": {"notes": ["Within 1.5 eV of the Fermi level the density of states, per eV and atom and averaged over about 0.1 eV, is highest (2.14) at the upper end of that range. Within 1.5 eV of the Fermi level it is lowest (0.23) at the lower end of that range."]}, "run_times": {"this_property": ["Our DFT code, r²SCAN single point with density of states (12 atoms, 150 k-points, 990-point k-mesh for the density of states): 87 s on 16 vCPUs (AMD EPYC)."]}}